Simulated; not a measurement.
{"formula": "B3AsO6", "space_group": "C2", "property": "piezoelectric response", "method": {"name": "r²SCAN, from the Berry phases and stresses of strained cells, the Born charges and the vibrations at Γ, at 0 K", "program": "dft", "known_error": "In our tests of r²SCAN on three crystals like wurtzite, d₃₃ was 2 to 20% from the measured one, and a soft crystal's coefficients, or those whose electrons' and atoms' parts largely cancel, can be much further off."}, "notes": ["The coefficients are the independent ones of one domain, in Voigt's notation, with x along a and y in the plane of a and b. e is for a held strain, and d for a free crystal. Both change sign in the inverted crystal.", "The remaining notes are on the crystal's structure and ground state.", "The gap in r²SCAN is typically 20 to 30% too narrow, by our tests."], "structure": {"cell": {"a": 6.969, "b": 5.096, "c": 6.286, "beta": 105.82}, "sites": [["B", "2a", 0, 0, 0], ["B", "4c", 0.2457, 0.8395, 0.797], ["As", "2b", 0, 0.2132, 0.5], ["O", "4c", 0.0913, 0.1767, 0.1933], ["O", "4c", 0.1522, 0.8361, 0.9561], ["O", "4c", 0.1929, 0.9848, 0.6058]], "relaxed_in": "r²SCAN", "starting_structure": "a calculated one from the Alexandria database"}, "values": {"largest_longitudinal_e_C_per_m2": 1.17, "largest_longitudinal_d_pC_per_N": 19.3, "largest_shear_d_pC_per_N": 42.2, "size_of_hydrostatic_d_pC_per_N": 9.0, "largest_longitudinal_g_mV_m_per_N": 247, "largest_thickness_coupling_k2_percent": 9.9, "largest_shear_thickness_coupling_k2_percent": 14.6, "largest_clamped_film_e31f_C_per_m2": 0.97, "largest_harvesting_figure_GPa": 4.9, "e_C_per_m2": {"e14": 0.37, "e16": -0.67, "e21": -0.54, "e22": -0.4, "e23": -0.33, "e25": 0.12, "e34": -0.91, "e36": 0.3}, "d_pC_per_N": {"d14": 14.6, "d16": -6.5, "d21": 2.2, "d22": -10.3, "d23": -1.0, "d25": 3.8, "d34": -40.5, "d36": 0.7}, "elastic_constants_GPa": {"C11": 206, "C12": 80.0, "C13": 40.8, "C22": 58.9, "C23": 11.8, "C33": 153, "C44": 22.4, "C55": 72.3, "C66": 89.7, "C15": -37.6, "C25": 10.3, "C35": -39.0, "C46": -5.9}}, "ground_state": {"method": "r²SCAN", "program": "dft", "energy_above_hull_meV_per_atom": 8, "magnetic_order": "none"}, "notes_on_the_results": {"notes": ["The longitudinal e is largest in size along (x, y, z) = (−0.50, 0.62, 0.60), at −1.17 C/m². Of that, +0.11 comes from the electrons with the atoms held, and −1.28 from the atoms' shifts, to which the vibration at 102 cm⁻¹ (55% As and 36% O, by kinetic energy) gives −0.84.", "A plate's most nearly longitudinal thickness vibration has a coupling k² of up to 9.9%, with the plate's normal along (x, y, z) = (0.07, 0.90, 0.42). Along it, the static permittivity with the cell held is 7.2, and the stiffness against stretching is 62 GPa. A shear thickness vibration's k² is up to 14.6%, with the normal along (x, y, z) = (0.02, 0.00, 1.00). Its motion is along (x, y, z) = (0.00, 1.00, 0.00), with an e of 0.90 C/m² in size and a stiffness at zero field of 22.2 GPa. The static permittivity along that normal is 24.0.", "In a film that its substrate holds in the plane, the transverse coefficient e₃₁,f, which is the charge on its faces for a stretch in the plane, is up to 0.97 C/m² in size, with the film's normal along (x, y, z) = (−0.35, −0.35, 0.87). With that normal, e₃₁,f is −0.97 C/m² for a stretch along (x, y, z) = (0.59, 0.64, 0.49), against +0.06 for one across that. Of the −0.97, −0.23 comes from the electrons with the atoms held, and −0.74 from the atoms' shifts, to which the vibration at 223 cm⁻¹ (60% O and 33% As, by kinetic energy) gives −0.88. The harvesting figure e₃₁,f²/ε is up to 4.9 GPa, with the normal along (x, y, z) = (0.28, 0.36, 0.89), where e₃₁,f is 0.85 C/m² in size and the film's relative permittivity is 16.6.", "In size, the largest longitudinal d is 19.3 pC/N, along (x, y, z) = (−0.18, 0.66, 0.73). The largest voltage coefficient g of a plate with electrodes on its faces, which is d over the free crystal's permittivity, both along its normal, is 247 mV m/N, along b. The largest shear coefficient of any cut is 42.2 pC/N in size, with the field along (x, y, z) = (−0.21, 0.00, 0.98), and the shear in a plane that contains the field. The hydrostatic coefficient, which is the polarisation that an equal pressure on all sides gives, is 9.0 pC/N in size. For a field along the polar axis, in whichever sense gives the larger result, the least of the three principal strain coefficients is −3.1 pC/N."]}, "run_times": {"this_property": ["r²SCAN DFPT Γ-point phonons, permittivity and Born charges with their ground state (10 atoms, 96 k-points, further k-points of its own for the field's response): 18 s on 16 vCPUs (AMD EPYC).", "r²SCAN single point with Berry-phase polarisation, 9 runs (10 atoms, 144 k-points): 8 to 14 s each on 4 vCPUs (AMD EPYC), summing to 98 s.", "Together these used 11 vCPU-minutes."]}}